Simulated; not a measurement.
{"formula": "YV0.75Cr0.25O3", "space_group": "Pnma", "property": "random alloy", "of": {"alloy": "YV1-xCrxO3", "x": 0.25}, "method": {"name": "r²SCAN+U (U = 1 eV on V and 1 eV on Cr) on a special quasirandom cell of 80 atoms, at 0 K and without the entropy of mixing; the gap is HSE06's without spin–orbit coupling, from that cell's highest filled level to its lowest empty one", "program": "The DFT code, and icet 4.0 for the arrangement", "known_error": "In our tests on 44 magnetic insulators of 3d metals, HSE06 missed the measured gap, mostly an edge of absorption, by 0.7 eV on average, and was usually too wide."}, "notes": ["The gap is that of one small arrangement, whose outermost levels may lie on a few atoms, so it can differ in a larger cell.", "In our tests two codes' mixing energies differed by up to 1.3 meV per atom, which here would be 0.03 eV in the interaction parameter.", "r²SCAN+U can choose the wrong magnetic order for an end member, or give one to a crystal that really has none.", "The cell holds only 4 Cr atoms, so it is a rough stand-in for a random alloy.", "The distances are means over each shared site's 6 nearest atoms.", "The formation energy is relative to hcp Y (ferromagnetic in r²SCAN, unlike the real metal; the moments lower that metal by about 40 meV per Y atom), V's fitted energy, Cr's fitted energy and O₂'s fitted energy."], "structure": {"cell": {"a": 5.651, "b": 7.535, "c": 5.265}, "sites": [["Y", "4c", 0.0703, 0.25, 0.4809], [{"V": 0.75, "Cr": 0.25}, "4a", 0, 0, 0], ["O", "4c", 0.4576, 0.25, 0.6121], ["O", "8d", 0.1911, 0.5563, 0.6942]], "relaxed_in": "r²SCAN+U", "starting_structure": "one between the relaxed YVO3 and YCrO3, both begun in the structure of YVO3, which is a measured one from the Crystallography Open Database"}, "values": {"band_gap_eV": 2.48, "mixing_energy_meV_per_atom": 1.9, "interaction_parameter_eV_per_shared_site": 0.051, "formation_energy_eV_per_atom": -3.27, "net_spin_moment_μB_per_atom": 0.45, "mean_sizes_of_spin_moments_in_atomic_spheres_μB": {"V": 1.51, "Cr": 2.43}, "density_g_per_cm3": 5.57, "volume_Å3_per_atom": 11.21, "volume_above_vegards_law_percent": 0.1, "mean_nearest_neighbour_distances_Å": {"V–O": 2.02, "Cr–O": 2.0}}, "ground_state": {"method": "r²SCAN+U", "program": "dft", "energy_above_hull_meV_per_atom": 2}, "notes_on_the_results": {"notes": ["The cell's spins were started in the ferromagnetic order that was found for YVO3, with its ions' orbitals filled as in the end members. Another cell, which was started in YCrO3's order, gave a mixing energy of 2.6 meV per atom, at x = 0.25. No other start was tried, so a lower state may exist, and a real alloy's spins may be disordered. The mixing energy is taken from each end member's own lowest state, which for YCrO3 is antiferromagnetic.", "The structure is the supercell's average, in YVO3's symmetry, and the atoms lie up to 0.05 Å from its sites. A learned potential took the relaxation's first steps, and DFT finished it."]}, "run_times": {"this_property": ["r²SCAN+U single point, 12 runs (20 atoms): from 7 s (90 k-points, light settings) to 74 s (192 k-points, spin-polarised) on 4 vCPUs, summing to 6.8 min.", "r²SCAN+U single point, 21 runs (spin-polarised): from 14 s (20 atoms, 90 k-points, light settings) to 2.0 min (40 atoms, 48 k-points, light settings) on 16 vCPUs, summing to 20 min.", "r²SCAN+U search for the lowest filling of the orbitals, 2 runs (20 atoms, 18 k-points, spin-polarised, light settings): 43 s to 5.8 min each on 4 vCPUs (Intel Xeon).", "r²SCAN+U relaxation, 2 runs (20 atoms, spin-polarised): 73 s (90 k-points, 4 steps) and 84 s (36 k-points, 8 steps) on 4 vCPUs.", "r²SCAN+U relaxation (40 atoms, 24 k-points, spin-polarised, 5 steps): 6 s on one H100 GPU.", "r²SCAN+U single point with band energies (20 atoms, 200 k-points, bands at 118 k-points, spin-polarised): 41 s on 16 vCPUs (AMD EPYC).", "r²SCAN+U single point with band energies (20 atoms, 200 k-points, bands at 24 k-points, spin-polarised): 64 s on 4 vCPUs (Intel Xeon Platinum 8375C).", "The learned potential PET-OMat, first guess at the structure, which DFT may not use (20 atoms): 12 s on 4 vCPUs (AMD EPYC).", "r²SCAN+U single point, 10 runs (20 atoms): from 14 s (54 k-points, light settings) to 21 s (54 k-points, spin-polarised) on 4 vCPUs (AMD EPYC), summing to 2.8 min.", "r²SCAN+U single point, 17 runs (spin-polarised): from 11 s (20 atoms, 54 k-points, light settings) to 25 min (80 atoms, 48 k-points) on 16 vCPUs (AMD EPYC), summing to 34 min.", "r²SCAN+U relaxation, 4 runs (spin-polarised): from 13 s (20 atoms, 54 k-points, 5 steps) to 18 min (80 atoms, 3×3×3 k-mesh, 7 steps) on 16 vCPUs (AMD EPYC), summing to 29 min.", "r²SCAN+U single point with band energies, 5 runs (spin-polarised): from 24 s (20 atoms, 200 k-points, bands at 51 k-points) to 8.2 min (80 atoms, 48 k-points, bands at 38 k-points) on 16 vCPUs (AMD EPYC), summing to 21 min.", "The learned potential PET-OMat, relaxations of the shaken end members, with the choice of their supercell (80 atoms): 41 s on 4 vCPUs (AMD EPYC).", "icet and the learned potential PET-OMat, search for a special quasirandom structure, and its relaxation to start DFT from (80 atoms): 35 s on 4 vCPUs (AMD EPYC).", "HSE06 single point with band energies (80 atoms, 8 k-points, bands at 3 k-points, spin-polarised): 8.4 min on 32 vCPUs (AMD EPYC).", "Together these used 34 vCPU-hours and 6 s of an H100.", "Its runs, timed or not, include those on its pure end members."]}}